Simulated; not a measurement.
{"formula": "Ba4SeS3", "space_group": "Cmmm", "property": "point defect", "of": {"defect": "La on Ba's site", "site": ["Ba", "4g", 0.2446, 0, 0]}, "method": {"name": "r²SCAN+rVV10 supercell at one k-point, searched from several starting structures in PBEsol, corrected for its size, and set against HSE06's band edges", "program": "VASP 6.6.1, with our DFT code for the band edges and the permittivity, and pydefect 0.10.1 for the correction"}, "notes": ["Charges from +1 to −1 were calculated, in a supercell of 48 atoms whose images lie 12.1 Å apart. There, at one mean-value k-point, away from Γ, VASP relaxed eleven defect structures with PBEsol, and then, with r²SCAN+rVV10, the best at each charge that the defect held. A relaxation stops, often at its first step in the second functional, once it is predicted to gain under 4 meV more in the first or 8 meV in the second, and that gain is counted. One that runs out of steps may have up to 50 meV left. The size correction (after Kumagai and Oba) uses a static permittivity of 12.7. Of two sites it is on the one that is lowest at a charge of +1, by 0.00 eV in PBEsol. Its other charges were started only there, and on another site its levels may differ.", "The remaining notes are on the crystal's structure and ground state.", "The gap in r²SCAN+rVV10 is typically 20 to 30% too narrow, by our tests."], "caution": "Some of these results are doubtful; see the notes after them.", "values": {"host_band_gap_eV": 2.99, "stable_charges": [1, 0], "further_charges_may_be_stable": true, "transition_levels": [{"charges": "+1/0", "above_valence_band_eV": 2.96, "below_conduction_band_eV": 0.04, "kind": "shallow donor"}], "formation_energy_with_fermi_level_at_valence_band_top_eV": {"+1": -2.61, "0": 0.35}, "formation_energy_with_fermi_level_in_mid_gap_eV": -1.11, "growth_for_these_energies": {"favours_the_defect": "most", "chemical_potentials_from_elements_at_0_K_eV": {"La": -0.04, "Ba": 0.0}, "in_equilibrium_with": ["the phases into which the crystal would decompose, in its place", "solid BaS from the Materials Project", "solid LaS from the Materials Project"]}}, "structure": {"cell": {"a": 9.118, "b": 12.894, "c": 4.558}, "sites": [["Ba", "4g", 0.2446, 0, 0], ["Ba", "4j", 0, 0.2473, 0.5], ["Se", "2c", 0.5, 0, 0.5], ["S", "2d", 0, 0, 0.5], ["S", "4e", 0.25, 0.25, 0]], "relaxed_in": "r²SCAN+rVV10", "starting_structure": "a calculated one from the Alexandria database"}, "ground_state": {"method": "r²SCAN+rVV10", "program": "our DFT code", "energy_above_hull_meV_per_atom": 5, "magnetic_order": "none"}, "notes_on_the_results": {"notes": ["Aligned by the mean electrostatic potential, HSE06's valence-band top lies 0.37 eV below r²SCAN+rVV10's, and its conduction-band bottom 0.29 eV above r²SCAN+rVV10's, whose gap is 2.33 eV with the supercell's settings. Unless it is said below, a deep level stays put while those edges move, so its depth changes by that edge's shift.", "The level (+1/0) is shallow: no deeper state of its electron was found by a search that began in PBEsol, and a hydrogen-like model with a calculated band mass of 0.41 free-electron masses binds it by roughly 0.035 eV.", "At a charge of +1, it has 4 S at 2.94 to 3.00 Å and 2 Se at 3.08 Å, where Ba had 4 S at 3.19 to 3.22 Å and 2 Se at 3.26 Å.", "These energies put the crystal 5 meV per atom above its competing phases of other formulas, which is within the functional's error, so it is taken as level with them, which narrows the chemical potentials' range or fixes them.", "Where La has a partly filled d or f shell, its levels are less sure, since r²SCAN misplaces such a shell. At a charge of −1 the extra electrons spread widely from each of the search's usual starting structures that settled in PBEsol, whose conduction band lies too low. So four distorted starting structures were relaxed again at a k-point where that band lies 0.58 eV higher. None gave a settled structure with those electrons localised in the gap. A DX centre isn't ruled out.", "With the Fermi level less than 2.61 eV above the valence-band top its energy is below zero, so it would form until it had pushed the Fermi level back.", "Only the nearest neighbours are listed, so longer bonds may be left out. HSE06 often makes so wide a gap too narrow, by a few tenths of an eV or, in the widest, by over 2 eV, so levels may lie further from one edge or both than is given, and one just inside the true gap may be missed. The edges' error also passes into the formation energies of charged states, and of those with a shallow or localised carrier."], "on_the_method": {"known_error": "Twenty donors' levels were 0.15 eV from measured ones on average, but the seven deeper than 0.1 eV were 0.4 off and the worst 1.4; formation energies were 0.5 eV off for Schottky and Frenkel pairs, nearly all in halides, and a like calculation of neutral oxygen vacancies was 0.8 eV off."}}, "run_times": {"this_property": ["Our DFT code, r²SCAN single point, 2 runs (8 atoms): 7 s (32 k-points) and 11 s (128 k-points) on 4 vCPUs (AMD EPYC).", "Our DFT code, r²SCAN single point with band energies, 2 runs (8 atoms, 32 k-points): 9 s (bands at 15 k-points) and 15 s (bands at 63 k-points) on 4 vCPUs (AMD EPYC).", "Our DFT code, HSE06 single point with band energies (8 atoms, 45 k-points, bands at 3 k-points): 53 s on 16 vCPUs (Intel Xeon).", "Our DFT code, r²SCAN single point with band energies (8 atoms, 105 k-points, bands at 4 k-points): 14 s on 4 vCPUs (Intel Xeon).", "Our DFT code, r²SCAN DFPT Γ-point phonons, permittivity and Born charges with their ground state (8 atoms, 54 k-points, further k-points of its own for the field's response): 37 s on 16 vCPUs (Intel Xeon).", "pydefect, finite-size charge corrections, 10 runs: 2 to 4 s each on 4 vCPUs, summing to 22 s.", "Its runs, timed or not, include those on the perfect crystal, and any on an element, but not those behind its hull of competing phases."]}}